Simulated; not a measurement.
{"formula": "La2In", "space_group": "P-6m2", "property": "phonon spectrum", "method": {"name": "harmonic phonons by finite displacements in r²SCAN", "program": "Our DFT code for the forces and phonopy 4.13 for the interpolation, with our own scripts for the force constants and sums", "known_error": "In our tests of r²SCAN, 11 of 136 crystals with a measured structure had an imaginary mode, and in 7 crystals whose lowest mode was at 20i to 73i cm⁻¹, VASP's lay within 9 cm⁻¹ of it."}, "notes": ["The force constants are from frozen waves at 4 distinct wavevectors, on a superlattice that is at least 11 Å across. The softest waves were calculated again with more k-points.", "The electrons are smeared by 0.15 eV, which weakens any anomaly that comes from the Fermi surface.", "The zone's boundary is listed only where a wave doubles the cell.", "The k-points can move a metal's low modes far: in our tests a denser mesh raised one by half in one metal, and made a large imaginary one real in another.", "The spectrum is that of this magnetic state, and weak moments that the real metal lacks could hide an instability.", "The dispersion's lines are in the reciprocal axes of the conventional cell, and run from Γ up to the wave that doubles the primitive cell. A point with * is interpolated, which is least sure for the lowest branches, and can make a real mode imaginary.", "A negative frequency is an imaginary one."], "caution": "Some of these results are doubtful; see the notes after them.", "structure": {"cell": {"a": 5.706, "c": 7.082}, "sites": [["La", "1a", 0, 0, 0], ["La", "1d", "1/3", "2/3", 0.5], ["La", "2i", "2/3", "1/3", 0.2278], ["In", "1b", 0, 0, 0.5], ["In", "1c", "1/3", "2/3", 0]], "relaxed_in": "r²SCAN", "starting_structure": "a calculated one from the Materials Project"}, "values": {"has_imaginary_modes": true, "most_imaginary_frequency_cm-1": -15, "most_imaginary_at": "M", "highest_frequency_cm-1": 133, "optical_frequencies_at_gamma_cm-1": [47, 62, 62, 68, 68, 71, 80, 83, 84, 84, 92, 119, 119, 128, 128], "frequencies_at_zone_boundary_cm-1": {"M": [-15, 40, 41, 47, 47, 52, 52, 57, 65, 73, 82, 83, 90, 94, 108, 118, 122, 131], "L": [29, 30, 42, 47, 57, 61, 62, 65, 71, 77, 79, 81, 86, 89, 110, 116, 122, 131], "A": [34, 34, 44, 44, 55, 67, 71, 72, 72, 77, 79, 79, 84, 88, 121, 121, 127, 127]}, "dispersion_cm-1": {"(ζ, 0, 0)": {"ζ = 0": [0, 0, 0, 47, 62, 62, 68, 68, 71, 80, 83, 84, 84, 92, 119, 119, 128, 128], "ζ = 1/8*": [12, 14, 25, 46, 60, 61, 65, 66, 69, 80, 82, 83, 85, 92, 118, 119, 126, 128], "ζ = 1/4*": [23, 25, 40, 43, 58, 58, 59, 61, 65, 77, 78, 82, 88, 91, 115, 121, 123, 129], "ζ = 3/8*": [14, 34, 42, 43, 52, 53, 54, 60, 63, 74, 80, 82, 90, 92, 111, 120, 122, 131], "ζ = 1/2": [-15, 40, 41, 47, 47, 52, 52, 57, 65, 73, 82, 83, 90, 94, 108, 118, 122, 131]}, "(ζ, ζ, 0)": {"ζ = 0": [0, 0, 0, 47, 62, 62, 68, 68, 71, 80, 83, 84, 84, 92, 119, 119, 128, 128], "ζ = 1/6*": [25, 26, 40, 43, 54, 55, 59, 64, 66, 72, 79, 82, 90, 91, 114, 121, 122, 130], "ζ = 1/4*": [10, 32, 38, 43, 46, 47, 56, 58, 63, 81, 83, 85, 88, 95, 106, 115, 124, 132], "ζ = 1/3*": [-6, 31, 36, 36, 45, 50, 55, 56, 58, 85, 86, 87, 95, 96, 102, 108, 124, 133], "ζ = 1/2": [-15, 40, 41, 47, 47, 52, 52, 57, 65, 73, 82, 83, 90, 94, 108, 118, 122, 131]}, "(0, 0, ζ)": {"ζ = 0": [0, 0, 0, 47, 62, 62, 68, 68, 71, 80, 83, 84, 84, 92, 119, 119, 128, 128], "ζ = 1/8*": [10, 10, 21, 48, 60, 60, 69, 69, 73, 79, 84, 84, 84, 91, 119, 119, 128, 128], "ζ = 1/4*": [20, 20, 40, 51, 55, 55, 70, 70, 76, 78, 82, 82, 85, 89, 120, 120, 127, 127], "ζ = 3/8*": [29, 29, 48, 48, 54, 57, 72, 72, 75, 80, 80, 81, 82, 88, 121, 121, 127, 127], "ζ = 1/2": [34, 34, 44, 44, 55, 67, 71, 72, 72, 77, 79, 79, 84, 88, 121, 121, 127, 127]}}, "density_of_states": {"bin_width_cm-1": 10, "percent_of_modes": [0, 1, 4, 8, 10, 11, 12, 12, 15, 4, 3, 6, 9, 4], "percent_imaginary": 0.3}, "mean_frequency_cm-1": null, "zero_point_energy_meV_per_atom": null, "vibrational_entropy_J_per_K_mol_atoms": null, "isochoric_heat_capacity_J_per_K_mol_atoms": null}, "ground_state": {"method": "r²SCAN", "program": "our DFT code", "energy_above_hull_meV_per_atom": 7, "magnetic_order": "antiferromagnetic"}, "notes_on_the_results": {"notes": ["There are imaginary modes at 1 of the 4 wavevectors that were calculated. The lowest calculated mode is 15i cm⁻¹ at M. It has 92% of its kinetic energy on La. La moves furthest. So in r²SCAN the crystal would distort at 0 K, but that functional can invent such a mode in a magnetic metal. In our test it gave a stable ferromagnet (hcp Co) a mode of about 250i cm⁻¹ in two codes, where PBEsol has a real one at 266 cm⁻¹.", "The sums over the modes don't count as values, since they need every mode to be real. With every imaginary mode, which is 0.3% of all, taken as a real one of the same size, the sums over the zone give a mean frequency of 75 cm⁻¹, a zero-point energy of 13.9 meV per atom, and at 298 K an entropy of 53.1 and a heat capacity of 24.6 J/(K·mol of atoms).", "The forces are those of its calculated antiferromagnetic order at 0 K.", "The remaining notes are on the crystal's structure and ground state.", "The crystal's relaxation began in space group P6_3/mmc with 6 atoms in the primitive cell, and didn't keep that symmetry.", "DFT often gives a metal weak moments that the real one lacks, so this one's may not be real."]}, "run_times": {"this_property": ["Our DFT code, r²SCAN single point, 27 runs (spin-polarised): from 20 s (12 atoms, 400 k-points) to 11 min (24 atoms, 200 k-points) on 16 vCPUs, summing to 2.1 h.", "Our DFT code, r²SCAN single point, 6 runs (24 atoms, 360 k-points, spin-polarised): 5.4 to 7.8 min each on 32 vCPUs (Intel Xeon), summing to 41 min.", "phonopy, phonon spectrum and thermal properties from given force constants (6 atoms): 2 s on 4 vCPUs (Intel Xeon).", "phonopy, phonon density of states from given force constants (6 atoms): 2 s on 4 vCPUs (Intel Xeon).", "phonopy, phonon dispersion from given force constants (6 atoms): 2 s on 4 vCPUs (Intel Xeon).", "Together these used 55 vCPU-hours."]}}